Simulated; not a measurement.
{"formula": "CuPdSbS3", "space_group": "P2_12_12_1", "property": "point defect", "of": {"defect": "Pd on Cu's site"}, "method": {"name": "r²SCAN supercell at one k-point, searched from several starting structures in PBEsol, corrected for its size, and set against HSE06's band edges", "program": "VASP 6.6.1, with our DFT code for the band edges and the permittivity, and pydefect 0.10.1 for the correction"}, "notes": ["Charges from +3 to −1 were calculated, in a supercell of 96 atoms whose images lie 12.6 Å apart. There, at one mean-value k-point, away from Γ, VASP relaxed 19 defect structures with PBEsol, and then, with r²SCAN, the best at each charge that the defect held. A relaxation stops, often at its first step in the second functional, once it is predicted to gain under 4 meV more in the first or 8 meV in the second, and that gain is counted. One that runs out of steps may have up to 50 meV left. The size correction (after Kumagai and Oba) uses a static permittivity of 20 to 29 by axis.", "Where Pd has a partly filled d or f shell, its levels are less sure, since r²SCAN misplaces such a shell.", "Each charge's spin was chosen at a k-point that splits degenerate levels, and in PBEsol unless another came close there, so a higher one may be the true one. Only the nearest neighbours are listed, so longer bonds may be left out.", "The remaining notes are on the crystal's structure and ground state.", "r²SCAN puts Cu's and Ag's filled d levels too high, so such a compound's gap is typically 0.6 to 1.1 eV too narrow, and can close."], "caution": "Some of these results are doubtful; see the notes after them.", "structure": {"cell": {"a": 5.013, "b": 7.557, "c": 12.714}, "sites": [["Cu", "4a", 0.0266, 0.1184, 0.4361], ["Pd", "4a", 0.0059, 0.6303, 0.7508], ["Sb", "4a", 0.0417, 0.1241, 0.1278], ["S", "4a", 0.2203, 0.1284, 0.9134], ["S", "4a", 0.2284, 0.6295, 0.9161], ["S", "4a", 0.2491, 0.379, 0.7054]], "relaxed_in": "r²SCAN", "starting_structure": "a calculated one from the Open Quantum Materials Database"}, "values": {"host_band_gap_eV": 1.34, "stable_charges": null, "transition_levels": [{"charges": "+1/0", "above_valence_band_eV": null, "below_conduction_band_eV": null}, {"charges": "0/-1", "above_valence_band_eV": 0.78, "below_conduction_band_eV": 0.57}], "formation_energy_with_fermi_level_at_valence_band_top_eV": {"+1": null, "0": 1.04, "-1": 1.82}, "formation_energy_with_fermi_level_in_mid_gap_eV": 1.04, "growth_for_these_energies": {"favours_the_defect": "most", "chemical_potentials_from_elements_at_0_K_eV": {"Pd": -0.68, "Cu": -0.6}, "in_equilibrium_with": ["solid PdS from the Materials Project", "solid PdSb₂S₄ (structure by analogy)", "solid PdSbS from the Materials Project"]}, "opposite_growth": {"chemical_potentials_from_elements_at_0_K_eV": {"Pd": -1.06, "Cu": -0.63}, "in_equilibrium_with": ["elemental S", "solid Cu₉Sb₄S₁₂ (structure by analogy)", "solid Sb₂S₃ from the Materials Project"], "adds_to_formation_energy_eV": 0.36}, "unpaired_electrons": {"+1": 0, "0": 1, "-1": 0}, "capture_of_a_carrier": {"charge_before": -1, "captures": "hole", "zero_phonon_line_eV": 0.78, "relaxation_energy_eV": 0.11, "mean_phonon_energy_meV": 20, "huang_rhys_factor": null, "classical_barrier_to_nonradiative_capture_eV": null, "emission_peak_if_radiative_eV": 0.66, "emission_width_at_300_K_eV": 0.19}}, "ground_state": {"method": "r²SCAN", "program": "our DFT code", "energy_above_hull_meV_per_atom": 0, "magnetic_order": "none"}, "notes_on_the_results": {"notes": ["Aligned by the mean electrostatic potential, HSE06's valence-band top lies 0.50 eV below r²SCAN's, and its conduction-band bottom 0.15 eV above r²SCAN's, whose gap is 0.70 eV with the supercell's settings. These values leave out spin–orbit coupling, which narrows the ground state's gap by 0.03 eV. Unless it is said below, a deep level stays put while those edges move, so its depth changes by that edge's shift.", "At a charge of +1, it has 4 S at 2.27 to 2.56 Å, where Cu had 4 S at 2.28 Å, and lies 0.4 Å off the site. At a charge of 0, with one unpaired electron and 44% of the atoms' spin on one Pd, it has 4 S at 2.33 to 2.45 Å, where Cu had 4 S at 2.28 Å. At a charge of −1, it has 4 S at 2.33 to 2.41 Å, where Cu had 4 S at 2.28 Å.", "At a charge of −1 the defect can capture a hole from the valence-band top, which frees 0.78 eV. The atoms then move, by 3.9 amu^½ Å in mass-weighted distance, and give 0.11 eV to phonons, so the emission peaks at 0.66 eV. Of that relaxation, 0.03 eV is the correction for the cell's size, mostly for the ions' polarisation beyond it. The motion and its forces are only those within the cell. By the forces that set off that motion, the phonons' mean energy is 20 meV. That makes the band 0.11 eV wide at half its height in the cold, and 0.19 eV at 300 K. The classical barrier to capture and the Huang–Rhys factor are too sensitive to the small forces that were left on the initial structure to be given. Any error in HSE06's gap passes into these energies. Stiff modes rule the phonons' mean energy, so a Huang–Rhys factor made from it would be a lower bound. This isn't the light of a transition within Pd's own d or f shells, which wasn't calculated. In our tests in GaN, this method's emission peaks were 0.15 to 0.9 eV too low.", "This method gives each carrier all of its band edge's move from r²SCAN to HSE06, or none of it, though a carrier may really take a part. Carriers that several atoms near the defect share are given none, which may leave the calculated state too low at a charge of +2, +1 and 0. Carriers in a wide orbital are given all of it, which raises the calculated state by 0.5 eV at a charge of +2, and may be too much. So the energy at a charge of +2 or +1 turns on that, and isn't settled. That leaves the list of stable charges and the level (+1/0) unsettled.", "These numbers aren't settled, and are only for information. The charges that came out stable are +1, 0 and −1. With the Fermi level at the valence-band top, the formation energy came out at 0.78 eV at a charge of +2 and 0.54 eV at +1. Counted from the valence-band top, the runs put the level (+1/0) at 0.50 eV."], "on_the_method": {"known_error": "This sort of defect wasn't checked systematically, but donors' levels deeper than 0.1 eV were 0.4 eV from measured ones on average, and anion vacancies' 0.6 eV; formation energies were 0.5 eV off for Schottky and Frenkel pairs, nearly all in halides, and a like calculation of neutral oxygen vacancies was 0.8 eV off."}}, "run_times": {"this_property": ["Our DFT code, r²SCAN single point (24 atoms, 24 k-points): 25 s on 4 vCPUs (Intel Xeon 6975P-C).", "Our DFT code, HSE06 single point with band energies (24 atoms, 54 k-points, bands at 3 k-points): 5.2 min on 32 vCPUs (Intel Xeon).", "Our DFT code, r²SCAN single point with band energies (24 atoms, 48 k-points, bands at 4 k-points): 47 s on 4 vCPUs (Intel Xeon).", "Our DFT code, r²SCAN DFPT Γ-point phonons, permittivity and Born charges with their ground state (24 atoms, 96 k-points, further k-points of its own for the field's response): 9.1 min on 16 vCPUs (Intel Xeon).", "pydefect, finite-size charge corrections, 20 runs: 2 to 3 s each on 4 vCPUs, summing to 46 s.", "Its runs, timed or not, include those on the perfect crystal, and any on an element, but not those behind its hull of competing phases."]}}